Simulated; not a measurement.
{"formula": "CoP", "space_group": "Pnma", "property": "relaxed structure and ground state", "method": {"name": "vdW-DF2", "program": "VASP 6.6.1", "in_general": "The crystal is relaxed with density functional theory in VASP, a plane-wave PAW code, using vdW-DF2, a nonlocal van der Waals functional, with spin. DFT starts from a learned potential's guess (PET-MAD or PET-OMat) where that lies near the starting structure, and from the starting structure too where the guess goes far. A few collinear magnetic orders are tried wherever a moment survives, and the relaxation keeps the starting symmetry unless such an order lowers it. All this is at 0 K, for perfectly ordered crystals, without zero-point energy, spin–orbit coupling or a Hubbard U. VASP gives the energies, forces and stresses, and our own optimiser moves the atoms and the cell, with the stress corrected for the finite cutoff.", "caveats": ["This functional's exchange is a GGA's, which makes a magnetic insulator's gap far too narrow, or closes it. In our test rev-vdW-DF2 gave NiCl₂ 1.0 eV, where HSE06 gave 4.2."]}, "notes": ["This functional's exchange is a GGA's, which makes a magnetic insulator's gap far too narrow, or closes it. In our test rev-vdW-DF2 gave NiCl₂ 1.0 eV, where HSE06 gave 4.2."], "caution": "Some of these results are doubtful; see the notes after them.", "structure": {"cell": {"a": 5.198, "b": 3.405, "c": 5.788}, "sites": [["Co", "4c", -0.0078, 0.25, 0.206], ["P", "4c", 0.2047, 0.25, 0.5844]], "relaxed_in": "vdW-DF2", "starting_structure": "a measured one from the Crystallography Open Database", "before_relaxation": {"space_group": "Pnma", "cell": {"a": 5.076, "b": 3.281, "c": 5.599}, "sites": [["Co", "4c", 0.005, 0.25, 0.2], ["P", "4c", 0.19, 0.25, 0.57]]}}, "values": {"volume_Å3_per_atom": 12.81, "density_g_per_cm3": 5.83, "formation_energy_eV_per_atom": -0.303, "band_gap_eV": 0.0, "magnetic_order": "ferromagnetic", "net_spin_moment_μB_per_formula_unit": 0.29, "largest_atomic_spin_moment_μB": 0.29}, "measured": ["Measured at an unlisted temperature: a = 5.076 Å, b = 3.281 Å and c = 5.599 Å (Wyckoff, Crystal Structures, volume 1, 1963; COD 9008928). The relaxed volume is 9.9% larger. In the measured cell, the relaxed fractional coordinates put every atom within 0.11 Å of its measured place. One P atom's 2 nearest P in the measured crystal lie at a mean of 2.65 Å, and in the relaxed one the same atoms lie at a mean of 2.90 Å. Either the calculation or the measurement may be at fault, since published coordinates are often much less sure than the cell."], "notes_on_the_results": {"notes": ["Relaxed CoP: space group Pnma, 8 atoms in the primitive cell, 12.81 Å³ per atom, 5.83 g/cm³", "Neighbours: Co has 6 P at 2.25 to 2.45 Å and 2 Co at 2.65 Å [CoP₆ octahedron, angles 74 to 102°]. P has 6 Co at 2.25 to 2.45 Å.", "Formation energy: −0.303 eV per atom, from ferromagnetic hcp Co (space group P6_3/mmc) and black P (space group Cmce; measured enthalpies usually start from red P or else from white P, which lies higher).", "Magnetism: undecided, since the lowest states are too close to rank with confidence. The results here are for one of them, which is ferromagnetic, with a net moment of 0.29 μB per formula unit (μ₀M = 0.133 T). The moments within atomic spheres, whose radii are about 0.4 of each atom's shortest bond and so grow with it, are Co 0.29 μB. DFT often gives a metal weak moments that the real one lacks, so these may not be real.", "This is the lowest state found from 13 collinear starts. On the structure relaxed from parallel spins, rougher runs with fewer k-points give the states these energies in meV per Co, by the share of Co–Co pairs that are opposed: parallel, 0; half at 2.93 Å (0.2 μB on Co), +6.8; no moments, +7.9. With each relaxed and with the full k-points, the best other state lies 3.9 meV per Co higher.", "Band gap (vdW-DF2): none, so it is a metal. The density of states at the Fermi level, averaged over about 0.1 eV, is 0.46 per eV per atom. Its spin polarisation is 35%, in favour of the majority spin."]}, "run_times": {"this_calculation": ["VASP, vdW-DF2 single point, 21 runs (8 atoms): from 40 s (240 k-points, light settings) to 4.9 min (450 k-points, spin-polarised) on 16 vCPUs, summing to 33 min.", "VASP, vdW-DF2 single point, 10 runs (16 atoms, spin-polarised, light settings): from 2.1 min to 9.4 min (both of those: 120 k-points) on 32 vCPUs, summing to 41 min.", "The learned potential PET-OMat, finite-difference Hessian to precondition DFT's relaxation, 8 runs: from 8 s to 11 s (both of those: 8 atoms) on 4 vCPUs, summing to 74 s.", "VASP, vdW-DF2 relaxation, 5 runs (8 atoms): from 2.3 min (180 k-points, 4 steps) to 29 min (450 k-points, spin-polarised, 8 steps) on 16 vCPUs, summing to 43 min.", "VASP, vdW-DF2 relaxation, 3 runs (16 atoms, 90 k-points, 5 steps): from 6.1 min to 18 min (spin-polarised) on 32 vCPUs (AMD EPYC), summing to 42 min.", "VASP, vdW-DF2 single point with band energies (8 atoms, 432 k-points, bands at 209 k-points, spin-polarised): 4.1 min on 16 vCPUs (Intel Xeon).", "Together these used 66 vCPU-hours."]}}